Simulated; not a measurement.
{"formula": "AgBiCuO4", "space_group": "Imma", "property": "magnetic moments under pressure", "method": {"name": "r²SCAN, from cells of slightly less and more volume with the shape and atoms relaxed, at 0 K", "program": "dft", "known_error": "In our tests of r²SCAN on three strongly magnetic metals, the net moment's fall with pressure was within 12% of the measured one in two of them, but three times too small in YFe₂, and in 29 crystals whose d ln m/d ln V was 1 or more, another meta-GGA found no magnetic order in half, and typically differed by a factor of two in the rest."}, "notes": ["The values leave out spin–orbit coupling.", "The remaining notes are on the crystal's structure and ground state.", "r²SCAN binds monovalent Cu in oxides too weakly against divalent Cu and the metal, by about 0.1 eV for each Cu atom in our test against measurement. So it makes Cu₂O unstable against CuO and Cu, though the real one is stable.", "Without a U, r²SCAN can turn an insulating oxide or halide with moments into a metal.", "r²SCAN can give a metal moments that are too large, or that the real one lacks, and can choose the wrong order."], "caution": "Some of these results are doubtful; see the notes after them.", "structure": {"cell": {"a": 5.751, "b": 6.546, "c": 10.162}, "sites": [["Ag", "4e", 0, 0.25, 0.6838], ["Bi", "4a", 0, 0, 0], ["Cu", "4c", 0.25, 0.25, 0.25], ["O", "8h", 0, 0.0529, 0.2098], ["O", "8i", 0.2406, 0.25, 0.9878]], "relaxed_in": "r²SCAN", "starting_structure": "a calculated one from the Alexandria database"}, "values": {"log_moment_slope_with_log_volume": 0.05, "hydrostatic_bulk_modulus_GPa": 102}, "ground_state": {"method": "r²SCAN", "program": "dft", "energy_above_hull_meV_per_atom": 94, "magnetic_order": "ferromagnetic", "kind_of_order_is_decided_in_this_method": false}, "notes_on_the_results": {"notes": ["With 2% less and more volume (steps of 0.02 in ln V), and the shape and atoms relaxed, in the same magnetic order, the pressure changes by +2.13 and −1.96 GPa, which is a bulk modulus of 102 GPa. Each 1% of volume changes a by 0.39%, b by 0.16% and c by 0.45%.", "The integral of the spin density's size, which is 0.16 μB per atom, changes by −0.11% when squeezed and by +0.10% when stretched, so d ln m/d ln V is 0.05. The net moment changes by +0.001 and −0.001 μB per formula unit.", "Its elastic constants didn't settle whether the structure is mechanically stable, and these results are for it with its symmetry kept.", "The remaining notes are on the crystal's structure and ground state.", "The magnetic order is undecided, since the lowest states are too close to rank with confidence."]}, "run_times": {"this_property": ["r²SCAN relaxation in a fixed cell, 6 runs (14 atoms, 480 k-points, spin-polarised): from 22 s (1 step) to 52 s (4 steps) on 16 vCPUs (AMD EPYC), summing to 3.8 min."]}}